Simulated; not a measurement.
{"formula": "IrOF2", "space_group": "Pca2_1", "property": "a calculation that gave no result", "of": {"calculation": "magnetocrystalline anisotropy", "settings": {"functional": "r2SCAN", "self-consistent": false}}, "method": {"name": "magnetocrystalline anisotropy, for the crystal as relaxed in r²SCAN+rVV10", "program": "dft"}, "notes": ["The remaining notes are on the crystal's structure and ground state.", "Without a U, r²SCAN+rVV10 can turn an insulating oxide or halide with moments into a metal.", "The magnetic orders were compared without spin–orbit coupling, which is strong on Ir, and can change which is lowest.", "r²SCAN+rVV10 can give a metal moments that are too large, or that the real one lacks, and can choose the wrong order."], "caution": "The crystal's structure or ground state is in some doubt; see the notes after the results.", "structure": {"cell": {"a": 4.922, "b": 7.425, "c": 4.924}, "sites": [["Ir", "4a", 0.0098, 0.1593, 0], ["O", "4a", 0.1529, 0.0684, 0.3488], ["F", "4a", 0.1429, 0.3832, 0.1148], ["F", "4a", 0.1581, 0.7425, 0.1581]], "relaxed_in": "r²SCAN+rVV10", "starting_structure": "a calculated one from the Open Quantum Materials Database"}, "ground_state": {"method": "r²SCAN+rVV10", "program": "dft", "energy_above_hull_meV_per_atom": 43, "magnetic_order": "ferromagnetic", "kind_of_order_is_decided_in_this_method": false}, "notes_on_the_results": {"notes": ["The anisotropy is not settled, since the spins' response to spin–orbit coupling could not be solved.", "The remaining notes are on the crystal's structure and ground state.", "The magnetic order is undecided, since the lowest states are too close to rank with confidence.", "Spin–orbit coupling takes the ground state's density of states at the Fermi level from 0.37 to 0.24 per eV per atom."]}, "run_times": {"this_calculation": ["r²SCAN single point with force-theorem magnetic anisotropy, stopped by an error (16 atoms, 216 k-points, spin-polarised): 79 s on 16 vCPUs (AMD EPYC)."]}}